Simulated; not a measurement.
{"formula": "Ce6NbO12", "space_group": "R-3", "property": "orbital make-up of the electronic states", "method": {"name": "r²SCAN+U (U = 1 eV on Ce), with Löwdin's projections of the states", "program": "dft", "known_error": "We haven't tested it with a U on an f shell, and without a U another choice of orbitals often changes a share by 10 to 60% of itself, and typically moves a centre by 0.1 eV, or by 0.3 for an early metal's d and 0.7 for a metal's p."}, "notes": ["The DFT code projects the states on free atoms' orbitals, made orthogonal by Löwdin's method, and our own script averages over energy, so counts and shares are approximate.", "A shell's centre is the mean energy of the middle 80% of its filled states, over all its element's atoms, and its marks are the means around their 10% and 90% points. Its count includes its share of the bonds, so a formally empty shell has one too.", "What a shell has below the lowest energy that is counted, as in the 2s bands of N, O and F, is left out, so its count can be short.", "Energies are from the Fermi level, and states are counted down to −12 eV. A shell may have gaps between its marks, so its centre is a mean and needn't be a level. Weight in a distant band can pull a mark far out, and the centre too.", "The U lowers the filled states of the shell that it acts on and raises the empty ones, so these figures depend on its size.", "Densities of states are of both spins, and are converged to about 5%, except beside narrow peaks and in dips. Those at the Fermi level are averaged over about 0.1 eV, so beside a steep edge they take in its tail.", "Most metals' empty p shells aren't projected on, so their neighbours' counts and shares take in part of that weight.", "The d shell of Ce is wide enough to take in part of the neighbours' states, so its weight in the filled states and at the Fermi level can be too high.", "These states are calculated without spin–orbit coupling, which would split Ce 4f.", "The remaining notes are on the crystal's structure and ground state.", "r²SCAN+U can choose the wrong magnetic order, or give one to a crystal that really has none."], "caution": "The crystal's structure or ground state is in some doubt; see the notes after the results.", "values": {"filled_shells": {"Ce 5d": {"electrons_per_atom": 1.2, "centre_eV": -4.73, "lower_mark_eV": -5.8, "upper_mark_eV": -3.5}, "Ce 4f": {"electrons_per_atom": 1.1, "centre_eV": -0.74, "lower_mark_eV": -3.9, "upper_mark_eV": 0.0}, "Nb 4d": {"electrons_per_atom": 2.5, "centre_eV": -5.87, "lower_mark_eV": -6.3, "upper_mark_eV": -4.7}, "O 2p": {"electrons_per_atom": 4.8, "centre_eV": -4.18, "lower_mark_eV": -5.7, "upper_mark_eV": -3.1}}, "states_at_the_fermi_level_per_eV_per_atom": null, "mean_states_per_eV_per_atom_in_ranges_from_the_fermi_level": {"−1.5 to 0 eV": 0.18, "−0.3 to 0 eV": 0.88, "0 to 0.3 eV": 0.18, "0 to 1.5 eV": 0.17}, "shares_at_the_fermi_level_percent": {"Ce 4f": 98, "O 2p": 1}, "states_at_the_fermi_level_per_eV_per_atom_of_its_element": null}, "structure": {"cell": {"a": 10.164, "c": 9.72}, "sites": [["Ce", "18f", 0.0485, 0.2569, 0.6524], ["Nb", "3a", 0, 0, 0], ["O", "18f", 0.0357, 0.2251, 0.402], ["O", "18f", 0.0398, 0.1862, 0.8919]], "relaxed_in": "r²SCAN+U (U = 1 eV on Ce)", "starting_structure": "a calculated one from the Alexandria database"}, "ground_state": {"method": "r²SCAN+U", "program": "dft", "energy_above_hull_meV_per_atom": 0, "magnetic_order": "ferromagnetic", "kind_of_order_is_decided_in_this_method": false}, "notes_on_the_results": {"notes": ["No value is given for the states at the Fermi level, since the states vary too steeply with energy there for an average to describe them.", "Within 1.5 eV of the Fermi level the density of states, per eV and atom and averaged over about 0.1 eV, is highest (1.32) at −0.05 eV. It stays above half of that from −0.18 to +0.08 eV. Unaveraged, it is under 0.002, as in a gap or a very light band, from about −2.77 to −0.22 eV.", "The remaining notes are on the crystal's structure and ground state.", "One compound that might be among its lowest competing phases, Ce₁₆O₂₇ (from the Materials Project, space group P1, with 86 atoms in its primitive cell), went uncalculated, so the energy above the hull may be too low.", "The magnetic order is undecided, since the lowest states are too close to rank with confidence.", "The electrons with a U may settle in several states, and this is the lowest that a search found in this cell.", "The ground state's Fermi level lies less than 0.1 eV below a gap of about 1.2 eV, with 1 hole between them for every 19 atoms.", "The crystal comes out as a metal with its U, which suits insulators: a U favours moments, and an order of charges or orbitals that would open a gap can be missed."]}, "run_times": {"this_property": ["r²SCAN+U single point with density of states (19 atoms, 6×6×6 k-mesh, 10×10×10 k-mesh for the density of states, spin-polarised): 82 s on 16 vCPUs (AMD EPYC)."]}}